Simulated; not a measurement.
{"formula": "CsMn(SCN)3", "space_group": "P2_1/c", "property": "effective masses", "method": {"name": "r²SCAN without spin–orbit coupling or phonons, as the bare bands' conductivity masses, averaged over each edge's carriers at 300 K", "program": "The DFT code and BoltzTraP2 26.3.1"}, "notes": ["A carrier's mass is the harmonic mean over directions.", "The distance to the next band is the least at one k-point, among the states within 0.1 eV of the edge.", "The moments are held in their order, which a real crystal may have lost at 300 K. Another order, even of nearly the same energy, can halve or double a heavy mass.", "Values are capped at 50 mₑ. A heavier mass is only rough, and the interpolation's noise can make it far too light.", "The remaining notes are on the crystal's structure and ground state.", "r²SCAN can choose the wrong magnetic order, or give one to a crystal that really has none."], "caution": "Some of these results are doubtful; see the notes after them.", "values": {"electron_mass_mₑ": 27, "electron_masses_by_direction_mₑ": {"along a": 9.1, "normal to the ab plane": "over 50", "along b": "over 50"}, "electron_density_of_states_mass_mₑ": 11, "effective_density_of_conduction_states_at_300_K_per_cm3": 9.6e+20, "distance_to_the_next_conduction_band_of_its_spin_eV": 0.0, "hole_mass_mₑ": "over 50", "hole_masses_by_direction_mₑ": {"at 12° from the normal to the ab plane": 45, "at 12° from a": "over 50", "along b": "over 50"}, "hole_density_of_states_mass_mₑ": 12, "effective_density_of_valence_states_at_300_K_per_cm3": 1e+21, "distance_to_the_next_valence_band_of_its_spin_eV": 0.0}, "structure": {"cell": {"a": 5.681, "b": 13.665, "c": 13.547, "beta": 109.08}, "sites": [["Cs", "4e", 0.071, 0.2206, 0.2148], ["Mn", "2a", 0, 0, 0], ["Mn", "2d", 0.5, 0, 0.5], ["C", "4e", 0.0369, 0.5961, 0.0758], ["C", "4e", 0.3236, 0.5494, 0.738], ["C", "4e", 0.4812, 0.6224, 0.4944], ["N", "4e", 0.1535, 0.0611, 0.426], ["N", "4e", 0.2093, 0.5028, 0.6654], ["N", "4e", 0.2783, 0.5911, 0.4738], ["S", "4e", 0.239, 0.1671, 0.9776], ["S", "4e", 0.2956, 0.6482, 0.0783], ["S", "4e", 0.4797, 0.6157, 0.8383]], "relaxed_in": "r²SCAN", "starting_structure": "a measured one from the Crystallography Open Database"}, "ground_state": {"method": "r²SCAN", "program": "dft", "energy_above_hull_meV_per_atom": 175, "magnetic_order": "antiferromagnetic"}, "notes_on_the_results": {"notes": ["Electrons: 9.13 mₑ along a, 560 normal to the ab plane and 670 along b, with a harmonic mean of 26.6. Their density-of-states mass, with all bands and valleys, is 11.3 mₑ. At the edge's own wavevector, the next band of its spin lies 0.01 eV higher. Among the states within 0.1 eV of the edge, that vertical distance falls to zero.", "Holes: 45.4 mₑ at 12° from the normal to the ab plane, 93 at 12° from a and 210 along b, with a harmonic mean of 80. Their density-of-states mass, with all bands and valleys, is 12.0 mₑ. At the edge's own wavevector, the next band of its spin lies 0.01 eV lower. Among the states within 0.1 eV of the edge, that vertical distance falls to zero.", "HSE06 puts a band edge in another valley, so the masses may differ from these.", "The gap of these bands, 2.52 eV, is well under HSE06's, 4.24, so their edges may be other states than the real ones, or have other shapes.", "The magnetic cell is twice as large as the crystal's primitive cell. That folds the bands, so the next band can be the same one, brought from another wavevector.", "The remaining notes are on the crystal's structure and ground state.", "Without a U, the gap in r²SCAN of a compound with moments on an open d shell can be several times too narrow."], "on_the_method": {"known_error": "We have no test on magnets or on bands as narrow as its electrons' and holes', whose masses depend strongly on the functional, and whose real carriers often hop as small polarons."}}, "run_times": {"this_property": ["r²SCAN single point with band energies, 6 runs (88 atoms, 24 k-points, spin-polarised): from 2.4 min (bands at 14 k-points) to 23 min (bands at 160 k-points) on 16 vCPUs (AMD EPYC), summing to 88 min.", "BoltzTraP2, band interpolation and Boltzmann transport (88 atoms, 32 bands, 76 irreducible k-points): 3 s on 4 vCPUs (AMD EPYC).", "Together these used 23 vCPU-hours."]}}